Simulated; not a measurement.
{"formula": "BaCoPdSb2", "space_group": "P4/nmm", "property": "orbital make-up of the electronic states", "method": {"name": "r²SCAN, with Löwdin's projections of the states", "program": "our DFT code", "known_error": "In our tests on 61 crystals, our DFT code and VASP agreed within 0.05 eV on a centre and 1 point on a share nine times in ten, but another choice of orbitals often changes a share by 10 to 60% of itself, and typically moves a centre by 0.1 eV, or by 0.3 for an early metal's d and 0.7 for a metal's p."}, "notes": ["Our DFT code projects the states on free atoms' orbitals, made orthogonal by Löwdin's method, and our own script averages over energy, so counts and shares are approximate.", "A shell's centre is the mean energy of the middle 80% of its filled states, over all its element's atoms, and its marks are the means around their 10% and 90% points. Its count includes its share of the bonds, so a formally empty shell has one too.", "Energies are from the Fermi level, and states are counted down to −12 eV, or −17 for Ba 5p, Sb 5s and Sb 5p. A shell may have gaps between its marks, so its centre is a mean and needn't be a level. Weight in a distant band can pull a mark far out, and the centre too.", "Densities of states are of both spins, and are converged to about 5%, except beside narrow peaks and in dips. Those at the Fermi level are averaged over about 0.1 eV, so beside a steep edge they take in its tail.", "The rest of the states lies in shells that aren't named, such as most elements' outer s, or in no orbital, as between the atoms. Most metals' empty p shells aren't projected on, so their neighbours' counts and shares take in part of that weight.", "The empty d shell of Ba is projected on for the shares, and not for the counts.", "The d shell of Ba is wide enough to take in part of the neighbours' states, so its weight at the Fermi level can be too high.", "These states are calculated without spin–orbit coupling, which would split Ba 5p and Sb 5p.", "The remaining notes are on the crystal's structure and ground state.", "r²SCAN puts the magnetic metals Cr, Fe and Co too low in energy beside many of their compounds, so one that has been made can seem unstable, most of all where that element is among its competing phases.", "r²SCAN can give a metal moments that are too large, or that the real one lacks, and can choose the wrong order."], "caution": "The crystal's structure or ground state is in some doubt; see the notes after the results.", "values": {"filled_shells": {"Ba 5p": {"electrons_per_atom": 6.0, "centre_eV": -13.5, "lower_mark_eV": -13.7, "upper_mark_eV": -12.7}, "Co 3d": {"electrons_per_atom": 7.8, "centre_eV": -2.29, "lower_mark_eV": -3.7, "upper_mark_eV": -0.7}, "Pd 4d": {"electrons_per_atom": 9.4, "centre_eV": -3.26, "lower_mark_eV": -4.7, "upper_mark_eV": -1.7}, "Sb 5s": {"electrons_per_atom": 1.7, "centre_eV": -9.57, "lower_mark_eV": -11.0, "upper_mark_eV": -4.5}, "Sb 5p": {"electrons_per_atom": 3.9, "centre_eV": -3.1, "lower_mark_eV": -5.6, "upper_mark_eV": -0.7}}, "states_at_the_fermi_level_per_eV_per_atom": 0.44, "mean_states_per_eV_per_atom_in_ranges_from_the_fermi_level": {"−1.5 to 0 eV": 0.72, "−0.3 to 0 eV": 0.54, "0 to 0.3 eV": 0.33, "0 to 1.5 eV": 0.47}, "shares_at_the_fermi_level_percent": {"Sb 5p": 37, "Co 3d": 26, "Ba 5d": 14, "Pd 4d": 12, "Sb 5s": 4, "the rest": 7}, "states_at_the_fermi_level_per_eV_per_atom_of_its_element": {"Ba 5d": 0.32, "Co 3d": 0.57, "Pd 4d": 0.26, "Sb 5s": 0.04, "Sb 5p": 0.4}}, "structure": {"origin_choice": 2, "cell": {"a": 4.695, "c": 10.926}, "sites": [["Ba", "2c", 0.25, 0.25, 0.2424], ["Co", "2a", 0.75, 0.25, 0], ["Pd", "2c", 0.25, 0.25, 0.6247], ["Sb", "2b", 0.75, 0.25, 0.5], ["Sb", "2c", 0.25, 0.25, 0.8813]], "relaxed_in": "r²SCAN", "starting_structure": "a calculated one from the Open Quantum Materials Database"}, "ground_state": {"method": "r²SCAN", "program": "our DFT code", "energy_above_hull_meV_per_atom": 124, "magnetic_order": "antiferromagnetic"}, "notes_on_the_results": {"notes": ["Within 1.5 eV of the Fermi level the density of states, per eV and atom and averaged over about 0.1 eV, is highest (0.94) at −1.00 eV. Within 1.5 eV of the Fermi level it is lowest (0.28) at +0.30 eV.", "The remaining notes are on the crystal's structure and ground state.", "In its magnetic order, a distortion strains the crystal by up to 0.4% and shifts atoms by up to 0.10 Å, which is averaged out in the structure that is given."]}, "run_times": {"this_property": ["Our DFT code, r²SCAN single point with density of states, 2 runs (20 atoms, 128 k-points, 588-point k-mesh for the density of states, spin-polarised): 5.8 to 7.8 min each on 16 vCPUs (Intel Xeon).", "Of these, the runs added for the analysis of the shells (methods run: r²SCAN) used 2.1 vCPU-hours.", "Of these, the runs added for the analysis of the Fermi level (methods run: r²SCAN) used 93 vCPU-minutes.", "A calculation may also rest on runs that weren't added for it."]}}